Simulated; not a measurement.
{"formula": "CdGeN2", "space_group": "I-42d", "property": "point defect", "of": {"defect": "Cd on Ge's site"}, "method": {"name": "HSE06 supercell at one k-point, with the atoms held where r²SCAN left them after a search in PBEsol, and corrected for its size", "program": "VASP 6.6.1, with our DFT code for the band gap and the permittivities, and pydefect 0.10.1 for the correction"}, "notes": ["Charges from +4 to −2 were calculated, in a supercell of 64 atoms whose images lie 9.8 Å apart. There, at one mean-value k-point, away from Γ, VASP relaxed 25 defect structures with PBEsol, and then, with r²SCAN, the best at each charge that the defect held. A relaxation stops, often at its first step in the second functional, once it is predicted to gain under 4 meV more in the first or 8 meV in the second, and that gain is counted. One that runs out of steps may have up to 50 meV left. The size correction (after Kumagai and Oba) uses a static permittivity of 11.3 to 12.5 by axis.", "Each charge's spin was chosen at a k-point that splits degenerate levels, and in PBEsol unless another came close there, so a higher one may be the true one. Only the nearest neighbours are listed, so longer bonds may be left out.", "The remaining notes are on the crystal's structure and ground state.", "The gap in r²SCAN is typically 20 to 30% too narrow, by our tests."], "caution": "Some of these results are doubtful; see the notes after them.", "structure": {"cell": {"a": 4.92, "c": 8.624}, "sites": [["Cd", "4a", 0, 0, 0], ["Ge", "4b", 0, 0, 0.5], ["N", "8d", 0.3186, 0.25, 0.125]], "relaxed_in": "r²SCAN", "starting_structure": "a calculated one from the Materials Project"}, "values": {"host_band_gap_eV": 2.02, "stable_charges": null, "transition_levels": [{"charges": "+3/+1", "above_valence_band_eV": null, "below_conduction_band_eV": null}, {"charges": "+1/0", "above_valence_band_eV": 0.83, "below_conduction_band_eV": 1.19}, {"charges": "0/-1", "above_valence_band_eV": 1.01, "below_conduction_band_eV": 1.01}, {"charges": "-1/-2", "above_valence_band_eV": 1.4, "below_conduction_band_eV": 0.63}]}, "ground_state": {"method": "r²SCAN", "program": "our DFT code", "energy_above_hull_meV_per_atom": 10, "magnetic_order": "none"}, "notes_on_the_results": {"notes": ["VASP then ran HSE06 on eight of the defect's structures and on the perfect cell, with the atoms held. Those are the states that were stable in r²SCAN or might become so, and the hybrid hasn't tested any other charge. The valence-band top is the perfect cell's highest level, moved by r²SCAN's step from its k-point to the true top, and the gap of 2.0 eV is HSE06's by our DFT code.", "The study in r²SCAN has these doubts. The closed shell at a charge of +2 came out unstable beside a stable open one, from whose structure it wasn't started. So a lower form or spin of it may have been missed, and its energy and levels aren't settled. That charge may be the lowest in mid-gap, so the energy there isn't settled. The hybrid ran only on its structures, so a level beside a charge of +2 isn't settled here either.", "As the Fermi level rises through the gap, the defect's charge seems to go from +3 to +1, then 0, then −1, then −2. (+3/+1) isn't settled, and came out 0.38 eV above the valence-band top and 1.64 eV below the conduction-band bottom. It takes more than one electron at once (negative U), and there the charge +2 lies 0.28 eV higher. (+1/0) lies 0.83 eV above the valence-band top and 1.19 eV below the conduction-band bottom. (0/−1) lies 1.01 eV above the valence-band top and 1.01 eV below the conduction-band bottom. (−1/−2) lies 1.40 eV above the valence-band top and 0.63 eV below the conduction-band bottom.", "Counting from the valence-band top, the study from r²SCAN's energies, in the same gap, has (+3/+1) at 0.32 eV; (+1/0) at 0.48 eV; (0/−1) at 1.19 eV; (−1/−2) at 1.64 eV. Not all of that study's levels are settled.", "At a charge of −2, it has 4 N at 2.16 Å, where Ge had 4 N at 1.86 Å. At a charge of −1, with one unpaired electron and 37% of the atoms' spin on one N, it has 4 N at 2.14 to 2.17 Å, where Ge had 4 N at 1.86 Å. At a charge of 0, with two unpaired electrons and 60% of the atoms' spin on three N, it has 4 N at 2.11 to 2.18 Å, where Ge had 4 N at 1.86 Å. At a charge of +1, with one unpaired electron and 50% of the atoms' spin on one N, it has 3 N at 2.17 to 2.28 Å and 1 Ge at 2.58 Å, where Ge had 4 N at 1.86 Å (of which 1 N is now 2.89 Å away), and lies 0.8 Å off the site, and one N atom has moved 2.7 Å off its site, and two N have formed a bond of 1.21 Å. At a charge of +3, with one unpaired electron and 49% of the atoms' spin on one N, it has 3 N at 2.00 to 2.25 Å, where Ge had 4 N at 1.86 Å (of which 1 N is now 2.72 Å away), and lies 0.8 Å off the site, and one N atom has moved 1.6 Å off its site, and two N have formed a bond of 1.21 Å.", "At a charge of +3, HSE06 leaves a force of 2.4 eV/Å, net of any in the perfect cell, on an atom, so that state might gain up to some tenths of an eV by relaxing.", "The charge 0 is stable by only 0.09 eV, which is within this method's error, so it may not be stable at all.", "The remaining notes are on the crystal's structure and ground state.", "The crystal lies 10 meV per atom above another structure of this formula, one from the Materials Project in space group Pna2_1."], "on_the_method": {"known_error": "This sort of defect wasn't checked systematically, but donors' levels deeper than 0.1 eV were 0.3 eV from measured ones on average, and anion vacancies' 0.5 eV."}}, "run_times": {"this_property": ["Our DFT code, r²SCAN single point (8 atoms, 5×5×5 k-mesh): 8 s on 4 vCPUs (AMD EPYC).", "Our DFT code, HSE06 single point with band energies (8 atoms, 128 k-points, bands at 1 k-point): 18 s on 16 vCPUs (AMD EPYC).", "Our DFT code, r²SCAN single point with band energies (8 atoms, 6×6×6 k-mesh, bands at 4 k-points): 10 s on 4 vCPUs (AMD EPYC).", "Our DFT code, r²SCAN DFPT Γ-point phonons, permittivity and Born charges with their ground state (8 atoms, 200 k-points, 600-point k-mesh for the density and further k-points of its own for the field's response): 42 s on 16 vCPUs (AMD EPYC).", "pydefect, finite-size charge corrections, 37 runs: 2 to 3 s each on 4 vCPUs, summing to 91 s.", "Its runs, timed or not, include those on the perfect crystal, and the semilocal search for the defect's structures."]}}